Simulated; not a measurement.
{"formula": "YScBiTe", "space_group": "R3m", "property": "electric field gradients and quadrupole couplings", "method": {"name": "r²SCAN+rVV10", "program": "dft", "known_error": "In our tests on 74 crystals, none a known magnet or with a U, 83 quadrupole couplings lay typically 10% from the measured ones, but small ones can be far off, and in four salts with nearly degenerate d orbitals Fe's Mössbauer splittings were mostly 1.6 to 3 times too large."}, "notes": ["The gradients are for atoms at rest. Vzz is the tensor's principal value of largest size. A coupling is the size of eQVzz/h, for the isotope's tabulated quadrupole moment Q (Stone, IAEA, INDC(NDS)-0833, 2021, and for Bi arXiv:2503.19488). The gradients are calculated with harder PAW data than usual, which can change the gradients at elements other than Bi by about a tenth.", "Spin–orbit coupling is left out, which can move the gradients at and beside Bi and Te. In our tests it moved some heavy elements' by next to nothing, and Bi's in Bi₂Se₃ by over half.", "The gradients are those of the magnetic state, whose order, uneven filling of the orbitals or slight distortion can give a site a gradient or an asymmetry that the structure's symmetry forbids. Where it makes a site's atoms differ, the largest is given. An NQR line leaves out the hyperfine field of that order, which would split it.", "The remaining notes are on the crystal's structure and ground state.", "r²SCAN+rVV10 can give a metal moments that are too large, or that the real one lacks, and can choose the wrong order."], "caution": "Some of these results are doubtful; see the notes after them.", "structure": {"cell": {"a": 4.195, "c": 22.27}, "sites": [["Y", "3a", 0, 0, 0], ["Sc", "3a", 0, 0, 0.1723], ["Bi", "3a", 0, 0, 0.5785], ["Te", "3a", 0, 0, 0.7581]], "relaxed_in": "r²SCAN+rVV10", "starting_structure": "a calculated one from the Alexandria database"}, "values": {"sites": {"Y": {"Vzz_1e21_V_per_m2": -1.66, "asymmetry": 0.0}, "Sc": {"Vzz_1e21_V_per_m2": -0.36, "asymmetry": 0.0, "isotope": "45Sc", "quadrupole_coupling_size_MHz": 1.9, "highest_NQR_line_MHz": 0.408}, "Bi": {"Vzz_1e21_V_per_m2": 5.85, "asymmetry": 0.0, "Vzz_axis": "along c", "isotope": "209Bi", "quadrupole_coupling_size_MHz": 59.7, "highest_NQR_line_MHz": 9.95}, "Te": {"Vzz_1e21_V_per_m2": 0.32, "asymmetry": 0.0}}}, "ground_state": {"method": "r²SCAN+rVV10", "program": "dft", "energy_above_hull_meV_per_atom": 80, "magnetic_order": "ferromagnetic", "kind_of_order_is_decided_in_this_method": false}, "notes_on_the_results": {"notes": ["By Löwdin's projections, Bi's p orbital along the axis of Vzz holds 1.33 electrons, and the two across it 1.34 each on average. These counts move charge from anions to cations, so they compare only between sites with like neighbours, and to about 0.03 electron. In our tests an imbalance of under 0.2 electron followed the gradient poorly.", "At Y, Sc and Te, a coarser mesh of k-points may change the gradient by up to a quarter, or by 0.04 × 10²¹ V/m² where it is small.", "The remaining notes are on the crystal's structure and ground state.", "The magnetic order is undecided, since the lowest states are too close to rank with confidence."]}, "run_times": {"this_property": ["r²SCAN+rVV10 single point with electric field gradients, 2 runs (4 atoms, spin-polarised, 800 eV cutoff): 4.6 min (4,000 k-points) and 9.3 min (10,584 k-points) on 16 vCPUs (Intel Xeon).", "r²SCAN+rVV10 single point (4 atoms, 2,048 k-points, spin-polarised): 1.8 min on 16 vCPUs (Intel Xeon).", "Together these used 4.2 vCPU-hours."]}}